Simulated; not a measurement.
{"formula": "Rb8I3BrCl4", "space_group": "R-3m", "property": "Bader charges", "method": {"name": "r²SCAN+rVV10, with Bader's analysis of the density", "program": "our DFT code", "known_error": "In our tests on over 100 crystals, our DFT code's and VASP's mean charges of an element differed by 0.01 e in the median, and by about 0.3 e at most, in perchlorates, where our DFT code's match a calculation with all the electrons."}, "notes": ["A Bader charge is not an oxidation state: in a salt it's usually smaller, and in an alloy it also counts how the atoms share the space.", "Our own script averages the atoms' charges, and gives any maximum of the density on a bond between two like atoms of a non-metal or metalloid to those atoms.", "The values leave out spin–orbit coupling.", "The remaining notes are on the crystal's structure and ground state.", "The gap of a halide in r²SCAN+rVV10 is typically 25 to 35% too narrow, by our tests.", "With spin–orbit coupling a gap in r²SCAN+rVV10 is usually too narrow, so it needn't be nearer the real one than the gap without."], "structure": {"cell": {"a": 9.696, "c": 23.849}, "sites": [["Rb", "6c", 0, 0, 0.2603], ["Rb", "18h", 0.1628, 0.8372, 0.5913], ["I", "9d", 0.5, 0, 0.5], ["Br", "3b", 0, 0, 0.5], ["Cl", "3a", 0, 0, 0], ["Cl", "9e", 0.5, 0, 0]], "relaxed_in": "r²SCAN+rVV10", "starting_structure": "a calculated one from the Alexandria database"}, "values": {"mean_charges_e": {"Rb": 0.84, "I": -0.81, "Br": -0.85, "Cl": -0.86}, "mean_basin_volumes_Å3": {"Rb": 29.7, "I": 60.6, "Br": 50.7, "Cl": 41.4}}, "ground_state": {"method": "r²SCAN+rVV10", "program": "our DFT code", "energy_above_hull_meV_per_atom": 18, "magnetic_order": "none"}, "run_times": {"this_property": ["Our DFT code, r²SCAN+rVV10 single point with Bader charges (16 atoms, 4×4×4 k-mesh): 47 s on 4 vCPUs (Intel Xeon)."]}}